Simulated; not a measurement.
{"formula": "La2Pd17", "space_group": "R-3m", "property": "Bader charges", "method": {"name": "r²SCAN, with Bader's analysis of the density", "program": "our DFT code", "known_error": "In our tests on over 100 crystals, our DFT code's and VASP's mean charges of an element differed by 0.01 e in the median, and by about 0.3 e at most, in perchlorates, where our DFT code's match a calculation with all the electrons."}, "notes": ["Sites are numbered by element in the order of the structure's list, and are given only where an element's atoms differ by 0.05 e or more.", "A Bader charge is not an oxidation state: in a salt it's usually smaller, and in an alloy it also counts how the atoms share the space.", "Our own script averages the atoms' charges, and gives any maximum of the density on a bond between two like atoms of a non-metal or metalloid to those atoms.", "Electrons between the atoms, as in an electride, count as an atom's unless the density has a maximum there."], "structure": {"cell": {"a": 9.145, "c": 13.459}, "sites": [["La", "6c", 0, 0, 0.3332], ["Pd", "6c", 0, 0, 0.1007], ["Pd", "9d", 0.5, 0, 0.5], ["Pd", "18f", 0.3008, 0, 0], ["Pd", "18h", 0.1645, 0.8355, 0.4875]], "relaxed_in": "r²SCAN", "starting_structure": "a calculated one from the Alexandria database"}, "values": {"mean_charges_e": {"La": 1.73, "Pd": -0.2}, "charges_of_unlike_sites_e": {"Pd1": -0.11, "Pd2": -0.15, "Pd3": -0.21, "Pd4": -0.25}, "mean_basin_volumes_Å3": {"La": 20.7, "Pd": 16.7}}, "ground_state": {"method": "r²SCAN", "program": "our DFT code", "energy_above_hull_meV_per_atom": 10, "magnetic_order": "none"}, "run_times": {"this_property": ["Our DFT code, r²SCAN single point with Bader charges (19 atoms, 7×7×7 k-mesh): 34 s on 16 vCPUs (Intel Xeon)."]}}